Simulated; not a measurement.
{"formula": "Nb2AlB6", "space_group": "P6/mmm", "property": "optical response and colour of a metal", "method": {"name": "r²SCAN", "program": "dft", "known_error": "In our tests on 21 metals, its reflectance near 633 nm missed the measured one by 4 percentage points in the median, but by 19 to 28 in copper, TiN and AuAl₂, and in an earlier test by 38 in VN."}, "notes": ["The spectrum is that of independent particles, without local fields or spin–orbit coupling. The free electrons' damping isn't calculated, but taken as 0.1 eV. The transitions between bands are smeared by 0.1 eV, and their lifetimes, which would smooth peaks and dips, are left out.", "A reflectance is a flat surface's at normal incidence, and the colour is that of its mirror reflection in daylight. They and ε are means over polarisations. The film is free-standing and has that mean ε, and the sunlight is AM1.5G. The sphere is far smaller than the wavelength, and a value for a range is a mean over photon energy.", "The lowest plasmon is taken as the first energy at which ε₁ rises through zero with an ε₂ under 2, or under 5 if that zero is sharp."], "values": {"unscreened_plasma_energy_of_free_electrons_eV": 5.67, "least_unscreened_plasma_energy_over_polarisations_eV": 4.96, "polarisation_of_plasmon_and_onset": "across c", "lowest_plasmon_eV": null, "interband_onset_eV": null, "reflectance_percent": {"450 nm": 54, "550 nm": 53, "633 nm": 56, "650 nm": 56}, "permittivity_at_633_nm": {"ε1": 1.5, "ε2": 24}, "interband_ε2": {"0.5 eV": 25, "0.75 eV": 19, "1 eV": 24, "1.25 eV": 23, "1.5 eV": 25, "2 eV": 23, "3 eV": 16, "5 eV": 9.7}, "colour_CIELAB": {"L*": 78, "a*": 2, "b*": 0, "C*": 2}, "sunlight_absorbed_by_an_opaque_piece_percent": 41, "daylight_through_a_10_nm_film_percent": 20, "width_of_hyperbolic_range_eV": 0.0, "absorption_of_a_small_sphere_in_water_um2_per_um3": {"400 to 700 nm": 13, "700 to 1350 nm": 5.3}, "mean_interband_ε2_from_800_to_2500_nm": 23}, "structure": {"cell": {"a": 3.028, "c": 10.222}, "sites": [["Nb", "2e", 0, 0, 0.3351], ["Al", "1a", 0, 0, 0], ["B", "2d", "1/3", "2/3", 0.5], ["B", "4h", "1/3", "2/3", 0.1582]], "relaxed_in": "r²SCAN", "starting_structure": "a calculated one from the Materials Project"}, "ground_state": {"method": "r²SCAN", "program": "dft", "energy_above_hull_meV_per_atom": 43, "magnetic_order": "none"}, "notes_on_the_results": {"notes": ["The free electrons' plasma energy is 5.67 eV (6.0 across c and 5.0 along c). The plasmon is given for light polarised across c, where the crystal conducts best. That polarisation's ε₁ first rises through zero at 1.84 eV, but with an ε₂ of 20 that is too damped to count as a plasmon. That polarisation has no plasmon up to 22 eV.", "Up to 8 eV, the mean ε₂ of the transitions between bands has local peaks of 26 at 1.6 eV and 12 at 6.2 eV. For light polarised across c, the ε₂ of the transitions between bands is already over 1 at 0.3 eV, the lowest energy that is looked at, so no onset is given.", "At 633 nm, depending on the polarisation, it reflects 53% across c and 60% along c, a contrast of 6 points by the unrounded values.", "The absorption of a small sphere of it in water has no strong, clear peak between 0.5 and 5 eV, but rises to 41 μm² per μm³ by 5 eV. The sphere's plasmon needs ε₁ near −3.5 and a small ε₂.", "From 0.81 eV to 1.84 eV, ε₁ is negative for one polarisation and positive for another, and that is the widest of several such stretches. But to count as hyperbolic it has to be larger in size than ε₂ in both, and no such range is 0.05 eV wide. Within that stretch it comes nearest at 1.15 eV, where ε is −11 + 25i across c and 12 + 27i along c."]}, "run_times": {"this_property": ["r²SCAN single point with independent-particle optics (9 atoms, 980 k-points, 64 bands, k·p interpolation between the k-points): 39 s on 4 vCPUs (AMD EPYC)."]}}